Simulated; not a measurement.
{"formula": "CsLuZnS3", "space_group": "Cmcm", "property": "band gap under pressure", "method": {"name": "r²SCAN+rVV10, from cells of slightly less and more volume with the shape and atoms relaxed, at 0 K", "program": "dft", "known_error": "In our tests of r²SCAN on nine mostly stiff crystals without moments, the gap's dE/d ln V was on average 1.0 eV from the measured one and its dE/dP 7 meV per GPa, though a soft crystal's error per GPa can be many times that."}, "notes": ["The remaining notes are on the crystal's structure and ground state.", "The gap in r²SCAN+rVV10 is typically 20 to 30% too narrow, by our tests."], "structure": {"cell": {"a": 3.92, "b": 15.288, "c": 10.329}, "sites": [["Cs", "4c", 0, 0.2608, 0.25], ["Lu", "4a", 0, 0, 0], ["Zn", "4c", 0, 0.5414, 0.25], ["S", "4c", 0, 0.9499, 0.25], ["S", "8f", 0, 0.3856, 0.556]], "relaxed_in": "r²SCAN+rVV10", "starting_structure": "a calculated one, made by putting other elements into a structure from the Materials Project or the Crystallography Open Database and relaxing it with the learned potential PET-OMat"}, "values": {"gap_slope_with_pressure_meV_per_GPa": -59.7, "gap_slope_with_log_volume_eV": 2.04, "least_direct_gap_slope_with_log_volume_eV": 1.61, "hydrostatic_bulk_modulus_GPa": 34.2}, "ground_state": {"method": "r²SCAN+rVV10", "program": "dft", "energy_above_hull_meV_per_atom": 0, "band_gap_eV": 3.02, "magnetic_order": "none"}, "notes_on_the_results": {"notes": ["With 2% less and more volume (steps of 0.02 in ln V), and the shape and atoms relaxed, the pressure changes by +0.72 and −0.65 GPa, which is a bulk modulus of 34.2 GPa. Each 1% of volume changes a by 0.24%, b by 0.54% and c by 0.22%.", "The r²SCAN+rVV10 gap changes by −43 meV when squeezed and by +39 meV when stretched, so dE/d ln V is 2.04 eV and dE/dP is −59.7 meV per GPa.", "The least direct gap changes by −33 meV when squeezed and by +31 meV when stretched, so its dE/d ln V is 1.61 eV and its dE/dP is −47.0 meV per GPa."]}, "run_times": {"this_property": ["r²SCAN+rVV10 relaxation in a fixed cell, 6 runs (12 atoms, 120 k-points): from 5 s (1 step) to 32 s (4 steps) on 16 vCPUs, summing to 83 s.", "r²SCAN+rVV10 single point with band energies, 3 runs (12 atoms, 48 k-points, bands at 54 k-points): 4 to 8 s each on 16 vCPUs, summing to 17 s.", "Together these used 27 vCPU-minutes."]}}